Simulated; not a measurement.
{"formula": "La2PtIn8", "space_group": "P4/mmm", "property": "orbital make-up of the electronic states", "method": {"name": "r²SCAN, with Löwdin's projections of the states", "program": "our DFT code", "known_error": "In our tests on 61 crystals, our DFT code and VASP agreed within 0.05 eV on a centre and 1 point on a share nine times in ten, but another choice of orbitals often changes a share by 10 to 60% of itself, and typically moves a centre by 0.1 eV, or by 0.3 for an early metal's d and 0.7 for a metal's p."}, "notes": ["Our DFT code projects the states on free atoms' orbitals, made orthogonal by Löwdin's method, and our own script averages over energy, so counts and shares are approximate.", "A shell's centre is the mean energy of the middle 80% of its filled states, over all its element's atoms, and its marks are the means around their 10% and 90% points. Its count includes its share of the bonds, so a formally empty shell has one too.", "Energies are from the Fermi level, and states are counted down to −12 eV, or −17 for La 5d, In 5s and In 5p. A shell may have gaps between its marks, so its centre is a mean and needn't be a level. Weight in a distant band can pull a mark far out, and the centre too.", "Densities of states are of both spins, and are converged to about 5%, except beside narrow peaks and in dips. Those at the Fermi level are averaged over about 0.1 eV, so beside a steep edge they take in its tail.", "The rest of the states lies in shells that aren't named, such as most elements' outer s, or in no orbital, as between the atoms. Most metals' empty p shells aren't projected on, so their neighbours' counts and shares take in part of that weight.", "The d shell of La is wide enough to take in part of the neighbours' states, so its weight in the filled states and at the Fermi level can be too high.", "The f shell of La is empty in the free atom, so its count is mixed in from other states, and its weight in the filled states and at the Fermi level depends much on the projection.", "These states are calculated without spin–orbit coupling, which would split In 5p and Pt 5d."], "values": {"filled_shells": {"La 5d": {"electrons_per_atom": 2.5, "centre_eV": -2.34, "lower_mark_eV": -5.9, "upper_mark_eV": -0.5}, "La 4f": {"electrons_per_atom": 0.2, "centre_eV": -1.21, "lower_mark_eV": -3.9, "upper_mark_eV": -0.1}, "Pt 5d": {"electrons_per_atom": 9.0, "centre_eV": -3.75, "lower_mark_eV": -5.2, "upper_mark_eV": -2.3}, "In 5s": {"electrons_per_atom": 1.1, "centre_eV": -5.46, "lower_mark_eV": -8.1, "upper_mark_eV": -2.1}, "In 5p": {"electrons_per_atom": 1.8, "centre_eV": -2.97, "lower_mark_eV": -7.0, "upper_mark_eV": -0.7}}, "states_at_the_fermi_level_per_eV_per_atom": 0.37, "mean_states_per_eV_per_atom_in_ranges_from_the_fermi_level": {"−1.5 to 0 eV": 0.48, "−0.3 to 0 eV": 0.38, "0 to 0.3 eV": 0.41, "0 to 1.5 eV": 0.46}, "shares_at_the_fermi_level_percent": {"In 5p": 49, "La 5d": 24, "In 5s": 13, "La 4f": 6, "Pt 5d": 5, "the rest": 4}, "states_at_the_fermi_level_per_eV_per_atom_of_its_element": {"La 5d": 0.49, "La 4f": 0.13, "Pt 5d": 0.19, "In 5s": 0.066, "In 5p": 0.25}}, "structure": {"cell": {"a": 4.761, "c": 12.362}, "sites": [["La", "2g", 0, 0, 0.3068], ["Pt", "1a", 0, 0, 0], ["In", "2e", 0, 0.5, 0.5], ["In", "2h", 0.5, 0.5, 0.3048], ["In", "4i", 0, 0.5, 0.121]], "relaxed_in": "r²SCAN", "starting_structure": "a calculated one from the Alexandria database"}, "ground_state": {"method": "r²SCAN", "program": "our DFT code", "energy_above_hull_meV_per_atom": 1, "magnetic_order": "none"}, "notes_on_the_results": {"notes": ["Within 1.5 eV of the Fermi level the density of states, per eV and atom and averaged over about 0.1 eV, is highest (0.81) at −1.40 eV. It stays above half of that from −2.63 to −0.93 eV, which reaches beyond those 1.5 eV. Within 1.5 eV of the Fermi level it is lowest (0.36) at −0.05 eV."]}, "run_times": {"this_property": ["Our DFT code, r²SCAN single point with density of states (11 atoms, 192 k-points, 1,176-point k-mesh for the density of states): 22 s on 16 vCPUs (AMD EPYC)."]}}